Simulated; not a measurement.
{"property": "capture of carriers at a defect's level", "host": "β-Ga₂O₃", "formula": "Ga2O3", "space_group": "C2/m", "defect": "In on a site of Ga next to N on a site of O", "symbol": "In_Ga–N_O", "level": "(+1/0)", "lies_on": "site 2 of Ga's 2 kinds (6 O at a mean 2.00 Å in the crystal) and site 3 of O's 3 kinds (3 Ga at a mean 1.87 Å in the crystal)", "series": ["Capture at the levels of In_Ga–N_O in β-Ga₂O₃", "Capture at the (+1/0) level of In_Ga in β-Ga₂O₃, alone and with a neighbouring defect", "Capture at the (+1/0) level of N_O in β-Ga₂O₃, alone and with a neighbouring defect"], "method": "Every value is calculated by DFT, and not measured, in our plane-wave PAW DFT code. Each is under its method's name: the screened hybrid HSE06; DD-r²SCAN, which is r²SCAN with a share of 1/ε∞ = 0.265 of unscreened exact exchange; the middle-range hybrid HISS; or plain r²SCAN, whose gap is too narrow. The cell has 170 sites, on r²SCAN's lattice, with one mean-value k-point and smooth cutoffs centred on 510 eV (HSE06 and HISS) and 540 eV (DD-r²SCAN and r²SCAN). Each charge's start came from a search of many sites, shapes and spins in r²SCAN and HSE06, on an earlier build. HSE06 relaxed those starts. To find two states that a downhill path joins, one charge's structure is then given the other charge and relaxed. Each method relaxed both states at those spins, and followed each along the line through the minima, with closed shells kept unpolarised. Lower electronic states were searched for at both minima's structures, and not at the other points. The points take a looser SCF tolerance than the default, which moved a test's energy by under 0.2 meV. Where the carrier leaves its orbital on the defect, the difference of the two curves is extended as a straight line. Levels have Kumagai and Oba's correction (Phys. Rev. B 89, 195205), and count from that method's own band edges. The ions beyond the cell are added, as a second vibration that a point charge displaces, to the relaxation energies, Huang–Rhys factors, light, barriers and cross-sections. Cross-sections follow Alkauskas, Yan and Van de Walle (Phys. Rev. B 90, 075202), on each method's anharmonic curves. All take HSE06's electron–phonon coupling with the bands within 26 meV of the edge, uncorrected for the cell's charge, and a point charge's Sommerfeld factor at HSE06's harmonic mean mass. That analysis is by our own code. There is no spin–orbit coupling, dispersion term, vibrational entropy or narrowing of the gap by vibrations.", "lab_check": {"result": "This kind missed most of the marks that were set before it was compared with measurements. Only its levels passed. The figures are HSE06's, mostly for Si, Ge and GaN, and no gate oxide or silicon nitride was checked.", "levels": "Passed in HSE06 and DD-r²SCAN, and missed in the other two. 55 of 57 were found, and missed by 0.13 eV on average (10% of the gap), and by up to 0.67. DD-r²SCAN's missed by 0.13, HISS's by 0.18 and r²SCAN's by 0.28. Differences within a host missed by 0.14 eV, which is 90% of their mean size, though those over 0.2 eV had the right sign in 93% of pairs. The only three in oxides (Ga₂O₃ and ZnO) were all about 0.4 eV too shallow (34 to 71% of their depth). HSE06's gaps of GaN and AlN are 8% too narrow, and the other hybrids' 5 to 16% too wide. Oxides' gaps may be further off.", "relaxation_energies": "Missed. 20 were too large by 0.17 eV on average (53% of the measured mean), as an offset and not a factor, and the other hybrids' were larger still. In GaN about 0.07 eV of that comes from how the measured ones are defined. Changes within a host were good to 28%, and those over 0.1 eV had the right sign in 96% of pairs. Ten phonon energies were 37% too low, largely as they leave out the ions beyond the cell.", "light": "Missed. All 16 energies were too low, by 0.45 eV on average (17%; DD-r²SCAN's missed by 12% and HISS's by 11%) and by up to 1.3 in ZnO, though changes over 0.2 eV within a host all had the right sign. Ten widths in GaN were within 11% on average, but their order was unreliable.", "cross_sections": "Missed badly. 30 of 44 got a value. The 16 that release under three times their relaxation energy were off by a median factor of 10, and by up to 10⁵. The other 14 were off by a median factor of about 6,000, and by up to 10¹⁰ or more, nearly all too low, as were all 7 at attractive centres.", "barriers": "Missed. The cross-sections' own had a value for only 11, which missed by 0.02 eV on average, or as much as their size. Of the 16 classical barriers on the curves, 8 were under 0.1 eV, and the rest were 0.12 to 2.3 eV. So a high barrier or a small cross-section here doesn't show that the real capture is slow."}, "known_error": "A random sample, of 69 levels of 25 defects, was repeated in HSE06 in a cell about twice as large, at one k-point. In gaps over 2 eV the levels moved by 0.3% of the gap on average, the relaxation energies by 1.5% of their mean and the barriers by 5% of theirs. In narrower gaps those were 1.3%, 7% and 27%, the last mostly in a few cases. Cross-sections typically moved under twofold, but at worst by over 10⁵ (in Ge). By the later, fuller set of those repeats, about one in nine distances between the minima, and one in seven Huang–Rhys factors, moved by 10% or more. Searching 26 crossings in all coordinates changed their barriers by about 20% of their mean, and lowered 5 by over 0.1 eV. In a small cell, VASP's HSE06 repeated 172 sums of the two relaxation energies to 0.3% of their mean in the wider gaps, and to 0.5% in the narrower. In one more it ended in another electronic state, and was 55% higher. A barrier that rests on an extended curve is rough. Searching 61 defects again, with three times the random moves, found a lower state at 7 of their 183 stable charges (4%).", "definitions": "Q is the mass-weighted distance along the straight line from the higher charge's minimum (x = 0) to the lower's (x = 1). A charge's relaxation energy is its energy at the other's structure above its own minimum. Its phonon energy is from the cell's curvature along Q about that minimum, and its Huang–Rhys factor counts the phonons in its relaxation. A barrier on the curves is the least classical energy at which the two states meet, with the carrier at its band's edge. Tunnelling or a crossing off the line can make a real activation energy far lower, and a repulsive centre's field adds to it. Marcus's is (released − λ)²/4λ, for the mean relaxation energy λ, where the two are within twofold. A capture is inverted if it releases more than the final charge's relaxation energy. Light's energies are vertical ones, between the level and that band's edge. They're given where they lie in the gap and both charges keep the carrier on the defect, and don't show that it glows. A width is at half height, for a Gaussian. It takes one vibration along the line for all those in the cell, and so is narrower than they would give wherever soft and stiff ones both take part. A cross-section is for direct capture by many phonons alone, into one final structure, and is the coefficient over √(3kT/m), with the density-of-states mass. It leaves out capture through excited or hydrogen-like states, other vibrations, Auger capture and light, so a real one can be far larger. The carrier is taken to be in its band, though many oxides trap holes by themselves. A host's atom between the sites, with an empty site beside it, has sometimes just swung aside by about 1 Å, with its bonds whole. A small v is a vacancy.", "notes_with_values_in_HSE06_unless_they_name_another_method": ["In this host HSE06 traps a hole with no defect, about 0.24 eV from its band's edge. So a defect binds one only by as much as its level is deeper than that.", "Some of these results are doubtful; see the notes after them."], "band_gap_eV": {"HSE06": 4.21, "DD-r²SCAN": 5.54, "HISS": 5.39, "r²SCAN": 3.02}, "level_above_valence_band_eV": {"HSE06": 1.62, "DD-r²SCAN": 2.0, "HISS": 2.09, "r²SCAN": 0.56}, "distance_between_the_minima_u½Å": {"HSE06": 4.47, "DD-r²SCAN": 4.48, "HISS": 4.58, "r²SCAN": 4.28}, "longest_move_of_an_atom_Å": {"HSE06": 0.63, "DD-r²SCAN": 0.62, "HISS": 0.63, "r²SCAN": 0.6}, "part_of_each_relaxation_energy_from_ions_beyond_the_cell_eV": 0.3, "states": [{"charge": 1, "net_spin_μB": 0, "structure_in_HSE06": "One In lies on a 6-fold site of Ga, with 5 O at 2.07 to 2.23 Å and 1 N at 2.17 Å. One N lies 0.62 Å from a 3-fold site of O, with 1 O at 1.51 Å, 2 Ga at 1.95 Å and 1 In at 2.17 Å. Those two atoms are 2.17 Å apart.", "relaxation_is_a_rough_one_from_an_extended_curve_in": "r²SCAN", "relaxation_energy_eV": {"HSE06": 2.32, "DD-r²SCAN": 2.41, "HISS": 2.7, "r²SCAN": 1.56}, "phonon_energy_meV": {"HSE06": 80, "DD-r²SCAN": 79, "HISS": 85, "r²SCAN": 70}, "Huang_Rhys_factor": {"HSE06": 29.0, "DD-r²SCAN": 31.0, "HISS": 32.0, "r²SCAN": 22.0}}, {"charge": 0, "net_spin_μB": 1, "structure_in_HSE06": "One In lies on a 6-fold site of Ga, with 1 N at 2.09 Å and 5 O at 2.10 to 2.22 Å. One N lies on a 3-fold site of O, with 2 Ga at 1.86 Å and 1 In at 2.09 Å. Those two atoms are 2.09 Å apart.", "relaxation_is_a_rough_one_from_an_extended_curve_in": "HSE06, DD-r²SCAN, HISS and r²SCAN", "relaxation_energy_eV": {"HSE06": 3.98, "DD-r²SCAN": 4.41, "HISS": 4.69, "r²SCAN": 3.58}, "phonon_energy_meV": {"HSE06": 32, "DD-r²SCAN": 34, "HISS": 34, "r²SCAN": 31}, "Huang_Rhys_factor": {"HSE06": 120.0, "DD-r²SCAN": 130.0, "HISS": 130.0, "r²SCAN": 110.0}}], "electron_capture": {"reaction": "In_Ga–N_O(+1) + e⁻ → In_Ga–N_O(0)", "centre": "attractive", "energy_released_eV": {"HSE06": 2.59, "DD-r²SCAN": 3.54, "HISS": 3.3, "r²SCAN": 2.46}, "barrier_rests_on_an_extended_curve_in": "HSE06, DD-r²SCAN, HISS and r²SCAN", "barrier_on_the_curves_eV": {"DD-r²SCAN": 0.06}, "Marcus's_barrier_eV": {"HSE06": 0.02, "DD-r²SCAN": 0.0, "HISS": 0.01}, "no_cross_section": "No usable electron–phonon coupling was obtained."}, "hole_capture": {"reaction": "In_Ga–N_O(0) + h⁺ → In_Ga–N_O(+1)", "centre": "neutral", "energy_released_eV": {"HSE06": 1.62, "DD-r²SCAN": 2.0, "HISS": 2.09, "r²SCAN": 0.56}, "barrier_on_the_curves_eV": {"DD-r²SCAN": 0.07}, "Marcus's_barrier_eV": {"HSE06": 0.19, "DD-r²SCAN": 0.15, "HISS": 0.17}, "no_cross_section": "No usable electron–phonon coupling was obtained."}, "agreement_between_methods": {"the_level_lies": {"in the gap's lower half": "HSE06, DD-r²SCAN, HISS and r²SCAN"}, "the_lower_barrier_on_the_curves_is": {"neither, within 0.05 eV or both too high": "HSE06, DD-r²SCAN and HISS", "the electron's": "r²SCAN"}, "the_electron's_capture_is": {"not inverted": "HSE06, DD-r²SCAN, HISS and r²SCAN"}, "the_hole's_capture_is": {"not inverted": "HSE06, DD-r²SCAN, HISS and r²SCAN"}, "range_of_λ_among_the_hybrids_as_percent_of_its_mean": 16}, "atoms_in_HSE06": {"orbital_that_takes_the_carrier": "By Löwdin's projections at x = 0.5 and one k-point, which can make like atoms differ, it has 60% on N1 (mostly p) and 24% on O1 (mostly p), and 1% on the half of the atoms that is furthest from the defect.", "bonds_and_near_distances_that_change_most_Å_from_+1_to_0": ["O1–N1 1.508 → 2.690", "Ga5–O1 2.247 → 1.968", "Ga4–O1 2.045 → 1.850", "Ga3–O1 2.035 → 1.850", "Ga2–N1 1.952 → 1.864", "Ga5–O8 1.918 → 2.004"], "columns": "atom | place at x = 0, in Å from the defect's middle | move to x = 1, in Å | moments at x = 0 and 1, in μB | Bader charges likewise", "nearest_atoms": ["In1 | 1.07 0.00 -0.16 | -0.03 0.00 0.01 | 0.00 0.02 | 1.96 1.96", "N1 | -1.07 0.00 0.16 | 0.05 0.00 -0.62 | 0.00 0.78 | -0.92 -1.17", "O1 | -1.31 0.00 1.65 | -0.12 0.00 0.55 | 0.00 0.05 | -0.94 -1.33", "Ga1 | -1.94 1.55 -0.64 | -0.03 0.03 -0.11 | 0.00 0.03 | 1.92 1.92", "Ga2 | -1.93 -1.55 -0.65 | -0.03 -0.03 -0.10 | 0.00 0.03 | 1.92 1.92", "O2 | 1.40 1.67 -1.34 | 0.05 0.01 0.00 | 0.00 0.00 | -1.33 -1.33", "O3 | 1.40 -1.68 -1.34 | 0.05 -0.01 0.00 | 0.00 0.00 | -1.33 -1.33", "O4 | 3.04 -0.01 0.63 | -0.02 0.01 0.01 | 0.00 0.00 | -1.34 -1.34", "O5 | 0.94 -1.65 1.33 | -0.05 0.02 0.02 | 0.00 0.00 | -1.34 -1.34", "O6 | 0.93 1.64 1.34 | -0.05 -0.01 0.01 | 0.00 0.00 | -1.34 -1.34", "Ga3 | -0.42 -1.60 2.54 | -0.07 0.06 0.06 | 0.00 0.00 | 1.96 1.98", "Ga4 | -0.42 1.61 2.55 | -0.07 -0.06 0.05 | 0.00 0.00 | 1.96 1.98", "Ga5 | -3.54 0.01 1.93 | 0.15 0.00 0.05 | 0.00 0.00 | 2.03 2.05", "O7 | -0.08 -0.01 -3.19 | -0.01 0.01 -0.03 | 0.00 0.03 | -1.35 -1.34", "O8 | -5.36 0.01 1.30 | 0.08 0.00 0.00 | 0.00 0.00 | -1.35 -1.35"]}, "curves_in_HSE06": {"columns": "x | Q in u½Å | the cell's energy in eV above its own minimum, of In_Ga–N_O(+1) | of In_Ga–N_O(0). Brackets mark a point that the curve leaves out, as one charge's electrons are changing their state there or before it, and a dash one that wasn't obtained.", "points": ["-0.31 | -1.39 | 2.679 | (5.623)", "-0.25 | -1.12 | 1.457 | (4.403)", "-0.18 | -0.80 | 0.621 | (3.566)", "-0.14 | -0.62 | 0.341 | (3.284)", "0.00 | 0.00 | 0.000 | (2.917)", "0.17 | 0.74 | 0.241 | 2.372", "0.33 | 1.49 | 0.689 | 1.347", "0.50 | 2.23 | 1.135 | 0.683", "0.67 | 2.98 | 1.504 | 0.284", "0.83 | 3.72 | 1.790 | 0.068", "1.00 | 4.47 | 2.021 | 0.000", "1.24 | 5.53 | 2.333 | 0.131", "1.51 | 6.74 | 2.774 | 0.593", "1.79 | 7.98 | 3.409 | 1.400", "2.07 | 9.27 | (4.332) | 2.610"]}, "host_crystal": {"primitive_cell_Å": ["0.0000 3.0398 0.0000", "-1.3888 0.0000 5.6410", "6.1283 -1.5199 0.0022"], "supercell_matrix": [[-2, -2, -1], [-4, 1, 0], [1, -1, -2]], "nearest_image_Å": 12.6, "means_over_directions_in_r²SCAN": {"optical_permittivity": 3.78, "static_permittivity": 11.0, "mean_longitudinal_optical_phonon_meV": 80}, "masses_of_one_band_and_valley_in_HSE06": {"electron": {"density_of_states": 0.27, "harmonic_mean": 0.27}, "hole": {"density_of_states": 3.7, "harmonic_mean": 3.6}}}, "notes_on_the_results": {"notes_with_values_in_HSE06_unless_they_name_another_method": ["At the other charge's structure In_Ga–N_O(+1) has a lower electronic state than the one whose values are given: by 0.46 eV in HSE06 (net spin 2 μB), 0.66 eV in DD-r²SCAN (net spin 2 μB) and 0.60 eV in HISS (net spin 2 μB).", "In the search for starts this pair at +1 and 0 lay above its separated parts at every Fermi level, so there it isn't bound, and would last only while they can't move.", "In HSE06, DD-r²SCAN, HISS and r²SCAN an atom moves by over 0.6 Å, so one straight vibration describes the change only roughly."]}, "run_times": ["HSE06 relaxation and search for lower electronic states in our DFT code, 3 runs (170 atoms): 32 to 42 s each on one H100.", "HSE06 in our DFT code: both charges' relaxations, the points of both curves, and the searches for lower electronic states (170 atoms): 263 s on one H100.", "HSE06 relaxation of the perfect supercell, and band edges in the primitive cell, in our DFT code (170 atoms): 19 s on one H200.", "DD-r²SCAN in our DFT code: both charges' relaxations, the points of both curves, and the searches for lower electronic states (170 atoms): 308 s on one H100.", "DD-r²SCAN relaxation of the perfect supercell, and band edges in the primitive cell, in our DFT code (170 atoms): 17 s on one H200.", "HISS in our DFT code: both charges' relaxations, the points of both curves, and the searches for lower electronic states (170 atoms): 499 s on one H100.", "HISS relaxation of the perfect supercell, and band edges in the primitive cell, in our DFT code (170 atoms): 51 s on one H200.", "r²SCAN in our DFT code: both charges' relaxations, the points of both curves, and the searches for lower electronic states (170 atoms): 1,087 s on 32 vCPUs (Intel Xeon 6975P-C).", "r²SCAN relaxation of the perfect supercell, and band edges in the primitive cell, in our DFT code (170 atoms): 20 s on 32 vCPUs (AMD EPYC)."]}